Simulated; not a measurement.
{"formula": "K2Cu3RuF12", "space_group": "C2", "property": "effective masses", "method": {"name": "r²SCAN without spin–orbit coupling or phonons, as the bare bands' conductivity masses, averaged over each edge's carriers at 300 K", "program": "The DFT code and BoltzTraP2 26.3.1"}, "notes": ["A carrier's mass is the harmonic mean over directions.", "The distance to the next band is the least at one k-point, among the states within 0.1 eV of the edge.", "The moments are held in their order, which a real crystal may have lost at 300 K. Another order, even of nearly the same energy, can halve or double a heavy mass.", "Values are capped at 50 mₑ. A heavier mass is only rough, and the interpolation's noise can make it far too light.", "The remaining notes are on the crystal's structure and ground state.", "r²SCAN can choose the wrong magnetic order, or give one to a crystal that really has none."], "caution": "Some of these results are doubtful; see the notes after them.", "structure": {"cell": {"a": 12.051, "b": 6.983, "c": 7.721, "beta": 121.19}, "sites": [["K", "4c", 0.0933, 0, 0.3058], ["Cu", "2a", 0, 0.5486, 0], ["Cu", "4c", 0.2478, 0.3065, 0.0014], ["Ru", "2b", 0, 0.5678, 0.5], ["F", "4c", 0.0843, 0.5765, 0.3458], ["F", "4c", 0.1154, 0.774, 0.6564], ["F", "4c", 0.1197, 0.7502, 0.0546], ["F", "4c", 0.1206, 0.3682, 0.6594], ["F", "4c", 0.1236, 0.3511, 0.0768], ["F", "4c", 0.1791, 0.0558, 0.9364]], "relaxed_in": "r²SCAN", "starting_structure": "a calculated one from the Alexandria database"}, "values": {"electron_mass_mₑ": 22, "electron_masses_by_direction_mₑ": {"at 4° from a": 13, "along b": 22, "at 4° from the normal to the ab plane": "over 50"}, "electron_density_of_states_mass_mₑ": 14, "effective_density_of_conduction_states_at_300_K_per_cm3": 1.4e+21, "distance_to_the_next_conduction_band_of_its_spin_eV": 0.0, "hole_mass_mₑ": 36, "hole_masses_by_direction_mₑ": {"along c": 15, "along b": "over 50", "normal to the bc plane": "over 50"}, "hole_density_of_states_mass_mₑ": 13, "effective_density_of_valence_states_at_300_K_per_cm3": 1.2e+21, "distance_to_the_next_valence_band_of_its_spin_eV": 0.58}, "ground_state": {"method": "r²SCAN", "program": "dft", "energy_above_hull_meV_per_atom": 39, "magnetic_order": "antiferromagnetic", "kind_of_order_is_decided_in_this_method": false}, "notes_on_the_results": {"notes": ["Electrons: 12.6 mₑ at 4° from a, 21.7 along b and 100 at 4° from the normal to the ab plane, with a harmonic mean of 22.2. Their density-of-states mass, with all bands and valleys, is 14.4 mₑ. At the edge's own wavevector, the next band of its spin lies 0.09 eV higher. Among the states within 0.1 eV of the edge, that vertical distance falls to zero.", "Holes: 15.1 mₑ along c, 65 along b and 1400 normal to the bc plane, with a harmonic mean of 36.5. Their density-of-states mass, with all bands and valleys, is 12.9 mₑ. At the edge's own wavevector, the next band of its spin lies 0.64 eV lower. Among the states within 0.1 eV of the edge, that vertical distance falls to about 0.58 eV.", "The gap of these bands, 0.66 eV, is well under HSE06's, 2.55, but HSE06 can overstate the gaps of such compounds, so either may be the nearer.", "The magnetic cell is twice as large as the crystal's primitive cell. That folds the bands, so the next band can be the same one, brought from another wavevector.", "The remaining notes are on the crystal's structure and ground state.", "The crystal's relaxation began in space group R-3m with 18 atoms in the primitive cell, and didn't keep that symmetry.", "The magnetic order is undecided, since the lowest states are too close to rank with confidence.", "The gap depends on the order: in r²SCAN and on the same k-points, another state, with a net moment of 3.0 μB per formula unit, has a gap that is 0.16 eV narrower.", "The magnetic order is in doubt, since the runs that ranked the orders may have filled the orbitals differently.", "Without a U, the gap in r²SCAN of a compound with moments on an open d shell can be several times too narrow.", "The ground state leaves out spin–orbit coupling, which is strong on Ru, and can change or remove the moments, and with them the order and any gap."], "on_the_method": {"known_error": "We have no test on magnets or on bands as narrow as its electrons' and holes', whose masses depend strongly on the functional, and whose real carriers often hop as small polarons."}}, "run_times": {"this_property": ["r²SCAN single point with band energies, 4 runs (36 atoms, 100 k-points, spin-polarised): from 2.2 min (bands at 33 k-points) to 15 min (bands at 320 k-points) on 16 vCPUs (Intel Xeon), summing to 32 min.", "BoltzTraP2, band interpolation and Boltzmann transport (36 atoms, 12 bands, 130 irreducible k-points): 4 s on 4 vCPUs (AMD EPYC).", "Together these used 8.6 vCPU-hours."]}}